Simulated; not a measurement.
{"formula": "AcIrH4", "space_group": "C2/c", "property": "spin–orbit splittings at the band edges", "method": {"name": "r²SCAN with spin–orbit coupling", "program": "dft", "known_error": "In our tests on 11 semiconductors with no atom heavier than tellurium, r²SCAN's split-off energies were typically 5% under the measured ones (in Carrier and Wei, arXiv:cond-mat/0403409), while its gaps are usually too narrow, and its spin splittings have had only one test against measurement (Sakano et al., arXiv:1205.3005)."}, "notes": ["The bands, and so the gap, were made self-consistent with spin–orbit coupling, with no atom moved.", "The crystal has an inversion, which with time reversal keeps every level twofold, so no band's spins are split.", "Coordinates of k are in the reciprocal axes of the conventional cell.", "The remaining notes are on the crystal's structure and ground state.", "The gap in r²SCAN is typically 20 to 30% too narrow, by our tests.", "With spin–orbit coupling a gap in r²SCAN is usually too narrow, so it needn't be nearer the real one than the gap without."], "structure": {"cell": {"a": 8.141, "b": 4.813, "c": 7.707, "beta": 105.17}, "sites": [["Ac", "4e", 0, 0.2187, 0.25], ["Ir", "4c", 0.25, 0.25, 0], ["H", "8f", 0.0416, 0.2889, 0.912], ["H", "8f", 0.2058, 0.0546, 0.5803]], "relaxed_in": "r²SCAN", "starting_structure": "a calculated one from the Open Quantum Materials Database"}, "values": {"r²SCAN_gap_without_the_coupling_eV": 1.78, "r²SCAN_gap_with_the_coupling_eV": 1.54, "valence_top_at": "near k = (0.02, 0.28, 0.01)", "conduction_bottom_at": "near k = (0, 0.33, 0)", "valence_spin_splitting_meV": 0, "valence_spin_splitting_coefficient_α_eV_Å": 0, "conduction_spin_splitting_meV": 0, "conduction_spin_splitting_coefficient_α_eV_Å": 0}, "ground_state": {"method": "r²SCAN", "program": "dft", "energy_above_hull_meV_per_atom": 0, "magnetic_order": "none"}, "notes_on_the_results": {"notes": ["Without the coupling, the valence edge at the zone-boundary point k = (0.5, 0.5, −0.5) has three levels within 423 meV. With it, the second pair of levels there lies 257 meV lower than the first, and the third 527 meV lower. The closest fit to one threefold level has a split-off energy of 282 meV. That doesn't count as a value, since levels so far apart may be unrelated, and fit by chance.", "Without the coupling, the conduction edge isn't a threefold level that lies clear of the other bands, so it gets no split-off energy."]}, "run_times": {"this_property": ["r²SCAN+SOC single point with band energies (12 atoms, 64 k-points, with a search for the band edges over many further k-points): 73 s on 16 vCPUs (AMD EPYC)."]}}